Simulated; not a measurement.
{"formula": "Ba2CaCu3F14", "space_group": "C2/c", "property": "relaxed structure and formation energy", "method": {"name": "r²SCAN", "program": "dft", "known_error": "On oxides and halides in our tests, it missed measured formation enthalpies by 0.07 eV per atom and volumes by 1% on average. Its competing phases and elements may have used any of our builds. Put on one zero, their energies agreed within 0.13 meV per atom in nine of ten, but about one magnetic run in fifty ended in another state."}, "notes": ["The hull is built from a list of measured and predicted phases of these elements, in the same method. Most of those were relaxed by a learned potential and then loosely by DFT, which in a few left the potential's cell as it was.", "In our tests the cohesive energies of 22 transition metals missed by 0.4 eV per atom on average, and a compound carries its elements' errors in proportion.", "A label such as Cu1 counts that element's sites, in the structure's order.", "The formation energy is relative to bcc Ba, fcc Ca, fcc Cu and F₂ molecules.", "Our list of phases has no other structure of this formula, so none was compared.", "Its gap is called direct or indirect in the zone of the magnetic cell, which is twice as large as the crystal's primitive cell and folds its bands.", "r²SCAN can choose the wrong magnetic order, or give one to a crystal that really has none."], "caution": "Some of these results are doubtful; see the notes after them.", "values": {"formation_energy_eV_per_atom": -2.916, "energy_above_hull_meV_per_atom": 0, "cohesive_energy_eV_per_atom": 4.42, "band_gap_eV": 0.46, "gap_is_direct": true, "least_direct_gap_eV": 0.46, "density_g_per_cm3": 4.86, "volume_Å3_per_atom": 13.17, "magnetic_order": "antiferromagnetic", "kind_of_order_is_decided_in_this_method": true, "net_moment_μB_per_formula_unit": 0.0, "dimensions_of_bonding": 3, "is_polar": false, "nearest_neighbours_Å": {"Cu–F": 1.87, "Ca–F": 2.26, "Ba–F": 2.64}, "neighbours": {"Ba": "12 F at 2.64 to 3.11 Å [distorted BaF₁₂ anticuboctahedron; 1 more F at 3.69 Å]", "Ca": "8 F at 2.26 to 2.50 Å", "Cu1": "6 F (2 at 1.87, 2 at 1.93 and 2 at 2.14 Å) [CuF₆ octahedron, uneven bonds, angles 85 to 95°]", "Cu2": "6 F (2 at 1.87, 2 at 1.91 and 2 at 1.92 Å) [CuF₆ octahedron, angles 86 to 95°]", "F1 and F2": "1 Cu at 1.87 Å, 1 Ca at 2.26 to 2.35 Å and 1 Ba at 2.64 to 2.80 Å", "F3": "2 Cu at 1.91 and 1.93 Å (135° apart) and 1 Ba at 2.84 Å", "F4": "1 Cu at 1.91 Å, 1 Ca at 2.36 Å and 2 Ba at 2.97 and 3.11 Å", "F5": "2 Cu at 1.92 and 2.14 Å (130° apart) and 2 Ba at 2.86 and 2.91 Å", "F6": "1 Cu at 1.92 Å, 1 Ca at 2.50 Å and 2 Ba at 2.75 and 2.78 Å", "F7": "1 Cu at 1.87 Å and 3 Ba (1 at 2.77, 1 at 2.86 and 1 at 3.10 Å)"}, "shortest_distances_of_other_pairs_Å": {"Ca–Cu": 3.34, "Ba–Cu": 3.54, "Cu–Cu": 3.55}, "lowest_mixture_of_other_formulas": [{"formula": "Ba2Cu3F12", "space_group": "P-1", "share_of_atoms": 0.85, "formation_energy_eV_per_atom": -2.672, "structure_is_by_analogy": true}, {"formula": "CaF2", "space_group": "Fm-3m", "share_of_atoms": 0.15, "formation_energy_eV_per_atom": -4.245, "structure_is_from": "the Materials Project"}], "energy_above_that_mixture_meV_per_atom": -8}, "structure": {"cell": {"a": 13.589, "b": 5.303, "c": 14.627, "beta": 92.18}, "sites": [["Ba", "8f", 0.1947, 0.4489, 0.1183], ["Ca", "4e", 0, 0.9211, 0.25], ["Cu", "4a", 0, 0, 0], ["Cu", "8f", 0.1182, 0.4831, 0.3765], ["F", "8f", 0.0118, 0.4421, 0.6591], ["F", "8f", 0.0593, 0.0514, 0.1158], ["F", "8f", 0.081, 0.2938, 0.4809], ["F", "8f", 0.128, 0.1979, 0.2978], ["F", "8f", 0.1191, 0.2215, 0.9526], ["F", "8f", 0.1602, 0.3037, 0.7792], ["F", "8f", 0.2513, 0.0601, 0.5815]], "relaxed_in": "r²SCAN", "before_relaxation": {"source": "a calculated one from the Materials Project", "space_group": "C2/c", "cell": {"a": 13.831, "b": 5.403, "c": 14.894, "beta": 91.72}, "sites": [["Ba", "8f", 0.1927, 0.4366, 0.1223], ["Ca", "4e", 0, 0.9171, 0.25], ["Cu", "4a", 0, 0, 0], ["Cu", "8f", 0.12, 0.4781, 0.3751], ["F", "8f", 0.0097, 0.4319, 0.6553], ["F", "8f", 0.0559, 0.0542, 0.1144], ["F", "8f", 0.0831, 0.2785, 0.4797], ["F", "8f", 0.1232, 0.2036, 0.2908], ["F", "8f", 0.1306, 0.2364, 0.9555], ["F", "8f", 0.1595, 0.2972, 0.7768], ["F", "8f", 0.2485, 0.0818, 0.5927]]}}, "notes_on_the_results": {"notes": ["DFT reaches this structure both by itself and after a learned potential has taken the relaxation's first steps. No distortion of lower symmetry was looked for, except any that an order of spins or orbitals brings, so the crystal may be unstable against one.", "Through its 12 F, Ba shares faces with 1 Ba and 2 Cu, edges with 3 Ba, 3 Ca and 3 Cu, and corners with 2 Ba and 3 Cu. Through its 8 F, Ca shares edges with 6 Ba and 2 Cu, and corners with 4 Cu. Through its 6 F, Cu1 shares edges with 2 Ba, and corners with 4 Ba, 2 Ca and 4 Cu (Cu–F–Cu 130 to 135°). Through its 6 F, Cu2 shares faces with 2 Ba, edges with 2 Ba and 1 Ca, and corners with 1 Ba, 1 Ca and 2 Cu (Cu–F–Cu 130 to 135°).", "Without a U, the gap in r²SCAN of a compound with moments on an open d shell can be several times too narrow."]}, "run_times": {"relaxation_and_ground_state": ["The learned potential PET-MAD, first guess at the structure, which DFT may not use (40 atoms): 15 s on 4 vCPUs (AMD EPYC).", "r²SCAN single point (40 atoms, 24 k-points, spin-polarised): 7.8 min on 16 vCPUs (AMD EPYC).", "r²SCAN relaxation, 12 runs (spin-polarised): from 29 s (40 atoms, 24 k-points, 6 steps) to 2.0 min (40 atoms, 80 k-points, 10 steps) on 16 vCPUs (AMD EPYC), summing to 15 min.", "r²SCAN single point, 63 runs: from 10 s (40 atoms, 40 k-points, light settings) to 2.9 min (80 atoms, 48 k-points, spin-polarised) on 16 vCPUs (AMD EPYC), summing to 49 min.", "r²SCAN single point with band energies, 2 runs (80 atoms, 48 k-points, spin-polarised): 3.1 min (bands at 30 k-points) and 6.7 min (bands at 109 k-points) on 16 vCPUs (AMD EPYC).", "Together these used 22 vCPU-hours."]}}